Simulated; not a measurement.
{"series": "Selective deposition: a molecule's loss from a layer of hexyne [3-hexyne] on amorphous WO₃ with 4.1 OH per nm² (a model of tungsten's native oxide), by each co-reactant", "what_changes": "the co-reactant", "about": "These values are gathered from the members' own records, and the series may have further members that aren't given here. A pair of members is compared in the methods that have both. The methods disagree on it if two put it in opposite orders, each by more than any stated margin, and it's otherwise too close to tell if one is within that margin. Signs are counted likewise. A percentage is null where the mean size is within the margin. Agreement between methods doesn't show that they're right.", "quantities": [{"quantity": "the energy of the fastest reaction's top, from the reactants, in eV", "methods_and_checks": ["Each member is the first loss from one small, full layer, of a molecule from its better-held half (or of the nearest pairs, for a disulfide). A molecule's going back as it came is left out of the losses by heat. Which sorts were searched depends on what lies near those molecules, such as a proton of the face's, so a difference between members may be their packings' doing. A lower path, or another reaction altogether, may exist. Plane-wave PAW DFT on slabs in the DFT code. Learned potentials proposed the structures, r²SCAN+rVV10 converged them, and any other method is a single point on those. Energies have no zero-point terms. The fastest of the searched reactions is taken for each member, by transition-state theory at 250 °C and 10 Pa, so its sort can change along the series. No rate can exceed the gas's collisions with a site. A star marks what is bound to the surface, and an amorphous face is one small patch, whose sites may not be typical. A product can fall back until its by-product leaves, or until a further step uses it up, which is assumed to take a second. An H atom that splits off an arriving molecule on a metal is assumed not to return. This method's transition states missed our check against measurements: r²SCAN+rVV10 put 18 of 19, mostly of small molecules on silicon and metals, lower against the gas than experiments do, and was off by 0.38 eV on average (76% of their mean size, or 3.7 decades in a rate at 250 °C), and rev-vdW-DF2 by 0.30 eV (59%). A second check judged r²SCAN+rVV10's mean errors by pass marks that we fixed beforehand. Its measurements are mostly of small molecules, and its desorptions mostly of weakly bound ones, near 200 K. The 55 free-energy barriers to desorption from metals were 22% off, mostly too high, which passes, but is no better than guessing one value for all (rev-vdW-DF2 was 30% off, mostly too low, and misses). Without Au and Ag r²SCAN+rVV10's error is 32%, which would miss. The 31 on bare oxides and graphite were 18% off, which passes (rev-vdW-DF2 was 29% off, and misses). The 20 prefactors of desorption were 1.5 decades off, mostly too high, which only just passes, but is no better than guessing one value for all. The 16 free-energy barriers to a first reaction on metals were 26% off, mostly too low, which misses (rev-vdW-DF2 was 26% off, mostly too low, and misses). The 14 free-energy barriers to a layer's decomposition on metals were 51% off, mostly too high, which misses, and is no better than guessing one value for all (rev-vdW-DF2 was 50% off, and misses). The worst was four times too high, in a perfect layer that left its fragments no free site, and 3 more layers gave no value. The 10 chances that a precursor reacts at a collision were 4.2 decades off, too high in 8, which misses, and is no better than guessing one value for all (rev-vdW-DF2 was 4.0 decades off, too high in 8, and misses). About half of those references are our estimates from the dose that saturates a face, whereas the calculation is for its best site. The 12 chances that H₂ or CH₄ reacts at a collision with a metal were 1.6 decades off, too high in 12, which passes (rev-vdW-DF2 was 1.0 decades off, too high in 10, and passes). The 43 full layers' densities were 27% off, which misses. On metals the outcome was right for 42 of 43 molecules that react on heating, and 18 of 27 that leave whole, which misses. Another 5 of its slowest cases hadn't ended. No rate was checked for a precursor of Mo, Ru or Hf, on a native oxide, or for any precursor on a layer. These are calculated steps on ideal slabs, and no forecast of whether or where a film grows, even where the methods agree. A rule that we built on such steps called 22 of 50 published cases of selective deposition rightly (44%), where always saying “no selectivity” gets 25."], "members": [{"member": "H₂ [hydrogen]", "note": "C₆H₁₁O* + H₂ → C₆H₁₂O + H*. D3's coefficients for W switch near these structures, by a step of about 0.13 eV for each such atom, so HSE06-D3(BJ)'s values are less sure. The layer is crowded, in that its weakest molecule gains 0.4 eV less than a lone one in r²SCAN+rVV10. Any one molecule's loss can relieve that, so a fast loss may only thin the layer. The C₆H₁₂O that leaves is the enol. The ketone wasn't searched, and may leave sooner.", "r²SCAN+rVV10": 2.26, "rev-vdW-DF2": 2.22, "optB88-vdW": 2.28, "HSE06-D3(BJ)": 2.21}, {"member": "H₂O [water]", "note": "C₆H₁₁O* + H₂O → C₆H₁₂O + OH*. D3's coefficients for W switch near these structures, by a step of about 0.13 eV for each such atom, so HSE06-D3(BJ)'s values are less sure. The layer is crowded, in that its weakest molecule gains 0.4 eV less than a lone one in r²SCAN+rVV10. Any one molecule's loss can relieve that, so a fast loss may only thin the layer. The C₆H₁₂O that leaves is the enol. The ketone wasn't searched, and may leave sooner.", "r²SCAN+rVV10": 1.12, "rev-vdW-DF2": 1.12, "optB88-vdW": 1.1, "HSE06-D3(BJ)": 1.28}], "agreement": {"margin": 0.03, "all methods": {"on_each_member's_sign": {"agree": 2, "disagree": 0}, "on_each_pair's_order": {"agree": 1, "disagree": 0}}, "rev-vdW-DF2 against r²SCAN+rVV10": {"on_each_member's_sign": {"agree": 2, "disagree": 0}, "on_each_pair's_order": {"agree": 1, "disagree": 0}, "mean_difference": -0.02, "mean_absolute_difference_as_percent_of_the_mean_size": 1.2, "mean_absolute_difference_in_changes_between_members_as_percent_of_their_mean_size": 3.5}, "optB88-vdW against r²SCAN+rVV10": {"on_each_member's_sign": {"agree": 2, "disagree": 0}, "on_each_pair's_order": {"agree": 1, "disagree": 0}, "mean_difference": 0.0, "mean_absolute_difference_as_percent_of_the_mean_size": 1.2, "mean_absolute_difference_in_changes_between_members_as_percent_of_their_mean_size": 3.5}, "HSE06-D3(BJ) against r²SCAN+rVV10": {"on_each_member's_sign": {"agree": 2, "disagree": 0}, "on_each_pair's_order": {"agree": 1, "disagree": 0}, "mean_difference": 0.055, "mean_absolute_difference_as_percent_of_the_mean_size": 6.2, "mean_absolute_difference_in_changes_between_members_as_percent_of_their_mean_size": 18.4}}}, {"quantity": "the fastest reaction's barrier from the bound molecule, in eV", "methods_and_checks": ["Each member is the first loss from one small, full layer, of a molecule from its better-held half (or of the nearest pairs, for a disulfide). A molecule's going back as it came is left out of the losses by heat. Which sorts were searched depends on what lies near those molecules, such as a proton of the face's, so a difference between members may be their packings' doing. A lower path, or another reaction altogether, may exist. Plane-wave PAW DFT on slabs in the DFT code. Learned potentials proposed the structures, r²SCAN+rVV10 converged them, and any other method is a single point on those. Energies have no zero-point terms. The fastest of the searched reactions is taken for each member, by transition-state theory at 250 °C and 10 Pa, so its sort can change along the series. No rate can exceed the gas's collisions with a site. A star marks what is bound to the surface, and an amorphous face is one small patch, whose sites may not be typical. A product can fall back until its by-product leaves, or until a further step uses it up, which is assumed to take a second. An H atom that splits off an arriving molecule on a metal is assumed not to return. This method's transition states missed our check against measurements: r²SCAN+rVV10 put 18 of 19, mostly of small molecules on silicon and metals, lower against the gas than experiments do, and was off by 0.38 eV on average (76% of their mean size, or 3.7 decades in a rate at 250 °C), and rev-vdW-DF2 by 0.30 eV (59%). A second check judged r²SCAN+rVV10's mean errors by pass marks that we fixed beforehand. Its measurements are mostly of small molecules, and its desorptions mostly of weakly bound ones, near 200 K. The 55 free-energy barriers to desorption from metals were 22% off, mostly too high, which passes, but is no better than guessing one value for all (rev-vdW-DF2 was 30% off, mostly too low, and misses). Without Au and Ag r²SCAN+rVV10's error is 32%, which would miss. The 31 on bare oxides and graphite were 18% off, which passes (rev-vdW-DF2 was 29% off, and misses). The 20 prefactors of desorption were 1.5 decades off, mostly too high, which only just passes, but is no better than guessing one value for all. The 16 free-energy barriers to a first reaction on metals were 26% off, mostly too low, which misses (rev-vdW-DF2 was 26% off, mostly too low, and misses). The 14 free-energy barriers to a layer's decomposition on metals were 51% off, mostly too high, which misses, and is no better than guessing one value for all (rev-vdW-DF2 was 50% off, and misses). The worst was four times too high, in a perfect layer that left its fragments no free site, and 3 more layers gave no value. The 10 chances that a precursor reacts at a collision were 4.2 decades off, too high in 8, which misses, and is no better than guessing one value for all (rev-vdW-DF2 was 4.0 decades off, too high in 8, and misses). About half of those references are our estimates from the dose that saturates a face, whereas the calculation is for its best site. The 12 chances that H₂ or CH₄ reacts at a collision with a metal were 1.6 decades off, too high in 12, which passes (rev-vdW-DF2 was 1.0 decades off, too high in 10, and passes). The 43 full layers' densities were 27% off, which misses. On metals the outcome was right for 42 of 43 molecules that react on heating, and 18 of 27 that leave whole, which misses. Another 5 of its slowest cases hadn't ended. No rate was checked for a precursor of Mo, Ru or Hf, on a native oxide, or for any precursor on a layer. These are calculated steps on ideal slabs, and no forecast of whether or where a film grows, even where the methods agree. A rule that we built on such steps called 22 of 50 published cases of selective deposition rightly (44%), where always saying “no selectivity” gets 25."], "members": [{"member": "H₂ [hydrogen]", "note": "C₆H₁₁O* + H₂ → C₆H₁₂O + H*. D3's coefficients for W switch near these structures, by a step of about 0.13 eV for each such atom, so HSE06-D3(BJ)'s values are less sure. The layer is crowded, in that its weakest molecule gains 0.4 eV less than a lone one in r²SCAN+rVV10. Any one molecule's loss can relieve that, so a fast loss may only thin the layer. The C₆H₁₂O that leaves is the enol. The ketone wasn't searched, and may leave sooner.", "r²SCAN+rVV10": 2.32, "rev-vdW-DF2": 2.26, "optB88-vdW": 2.36, "HSE06-D3(BJ)": 2.25}, {"member": "H₂O [water]", "note": "C₆H₁₁O* + H₂O → C₆H₁₂O + OH*. D3's coefficients for W switch near these structures, by a step of about 0.13 eV for each such atom, so HSE06-D3(BJ)'s values are less sure. The layer is crowded, in that its weakest molecule gains 0.4 eV less than a lone one in r²SCAN+rVV10. Any one molecule's loss can relieve that, so a fast loss may only thin the layer. The C₆H₁₂O that leaves is the enol. The ketone wasn't searched, and may leave sooner.", "r²SCAN+rVV10": 1.57, "rev-vdW-DF2": 1.52, "optB88-vdW": 1.56, "HSE06-D3(BJ)": 1.6}], "agreement": {"margin": 0.03, "all methods": {"on_each_member's_sign": {"agree": 2, "disagree": 0}, "on_each_pair's_order": {"agree": 1, "disagree": 0}}, "rev-vdW-DF2 against r²SCAN+rVV10": {"on_each_member's_sign": {"agree": 2, "disagree": 0}, "on_each_pair's_order": {"agree": 1, "disagree": 0}, "mean_difference": -0.055, "mean_absolute_difference_as_percent_of_the_mean_size": 2.8, "mean_absolute_difference_in_changes_between_members_as_percent_of_their_mean_size": 1.3}, "optB88-vdW against r²SCAN+rVV10": {"on_each_member's_sign": {"agree": 2, "disagree": 0}, "on_each_pair's_order": {"agree": 1, "disagree": 0}, "mean_difference": 0.015, "mean_absolute_difference_as_percent_of_the_mean_size": 1.3, "mean_absolute_difference_in_changes_between_members_as_percent_of_their_mean_size": 6.7}, "HSE06-D3(BJ) against r²SCAN+rVV10": {"on_each_member's_sign": {"agree": 2, "disagree": 0}, "on_each_pair's_order": {"agree": 1, "disagree": 0}, "mean_difference": -0.02, "mean_absolute_difference_as_percent_of_the_mean_size": 2.6, "mean_absolute_difference_in_changes_between_members_as_percent_of_their_mean_size": 13.3}}}, {"quantity": "the fastest reaction's effective free-energy barrier G at 250 °C and 10 Pa, in eV, such that its rate for a site is (kT/h) exp(−G/kT)", "methods_and_checks": ["Each member is the first loss from one small, full layer, of a molecule from its better-held half (or of the nearest pairs, for a disulfide). A molecule's going back as it came is left out of the losses by heat. Which sorts were searched depends on what lies near those molecules, such as a proton of the face's, so a difference between members may be their packings' doing. A lower path, or another reaction altogether, may exist. Plane-wave PAW DFT on slabs in the DFT code. Learned potentials proposed the structures, r²SCAN+rVV10 converged them, and any other method is a single point on those. Energies have no zero-point terms. The fastest of the searched reactions is taken for each member, by transition-state theory at 250 °C and 10 Pa, so its sort can change along the series. No rate can exceed the gas's collisions with a site. A star marks what is bound to the surface, and an amorphous face is one small patch, whose sites may not be typical. A product can fall back until its by-product leaves, or until a further step uses it up, which is assumed to take a second. An H atom that splits off an arriving molecule on a metal is assumed not to return. This method's transition states missed our check against measurements: r²SCAN+rVV10 put 18 of 19, mostly of small molecules on silicon and metals, lower against the gas than experiments do, and was off by 0.38 eV on average (76% of their mean size, or 3.7 decades in a rate at 250 °C), and rev-vdW-DF2 by 0.30 eV (59%). A second check judged r²SCAN+rVV10's mean errors by pass marks that we fixed beforehand. Its measurements are mostly of small molecules, and its desorptions mostly of weakly bound ones, near 200 K. The 55 free-energy barriers to desorption from metals were 22% off, mostly too high, which passes, but is no better than guessing one value for all (rev-vdW-DF2 was 30% off, mostly too low, and misses). Without Au and Ag r²SCAN+rVV10's error is 32%, which would miss. The 31 on bare oxides and graphite were 18% off, which passes (rev-vdW-DF2 was 29% off, and misses). The 20 prefactors of desorption were 1.5 decades off, mostly too high, which only just passes, but is no better than guessing one value for all. The 16 free-energy barriers to a first reaction on metals were 26% off, mostly too low, which misses (rev-vdW-DF2 was 26% off, mostly too low, and misses). The 14 free-energy barriers to a layer's decomposition on metals were 51% off, mostly too high, which misses, and is no better than guessing one value for all (rev-vdW-DF2 was 50% off, and misses). The worst was four times too high, in a perfect layer that left its fragments no free site, and 3 more layers gave no value. The 10 chances that a precursor reacts at a collision were 4.2 decades off, too high in 8, which misses, and is no better than guessing one value for all (rev-vdW-DF2 was 4.0 decades off, too high in 8, and misses). About half of those references are our estimates from the dose that saturates a face, whereas the calculation is for its best site. The 12 chances that H₂ or CH₄ reacts at a collision with a metal were 1.6 decades off, too high in 12, which passes (rev-vdW-DF2 was 1.0 decades off, too high in 10, and passes). The 43 full layers' densities were 27% off, which misses. On metals the outcome was right for 42 of 43 molecules that react on heating, and 18 of 27 that leave whole, which misses. Another 5 of its slowest cases hadn't ended. No rate was checked for a precursor of Mo, Ru or Hf, on a native oxide, or for any precursor on a layer. These are calculated steps on ideal slabs, and no forecast of whether or where a film grows, even where the methods agree. A rule that we built on such steps called 22 of 50 published cases of selective deposition rightly (44%), where always saying “no selectivity” gets 25."], "members": [{"member": "H₂ [hydrogen]", "note": "C₆H₁₁O* + H₂ → C₆H₁₂O + H*. In r²SCAN+rVV10 that rate is 10^-19.6 s⁻¹. D3's coefficients for W switch near these structures, by a step of about 0.13 eV for each such atom, so HSE06-D3(BJ)'s values are less sure. The layer is crowded, in that its weakest molecule gains 0.4 eV less than a lone one in r²SCAN+rVV10. Any one molecule's loss can relieve that, so a fast loss may only thin the layer. The C₆H₁₂O that leaves is the enol. The ketone wasn't searched, and may leave sooner.", "r²SCAN+rVV10": 3.39, "rev-vdW-DF2": 3.35, "optB88-vdW": 3.41, "HSE06-D3(BJ)": 3.35}, {"member": "H₂O [water]", "note": "C₆H₁₁O* + H₂O → C₆H₁₂O + OH*. In r²SCAN+rVV10 that rate is 10^-10.6 s⁻¹. D3's coefficients for W switch near these structures, by a step of about 0.13 eV for each such atom, so HSE06-D3(BJ)'s values are less sure. The layer is crowded, in that its weakest molecule gains 0.4 eV less than a lone one in r²SCAN+rVV10. Any one molecule's loss can relieve that, so a fast loss may only thin the layer. The C₆H₁₂O that leaves is the enol. The ketone wasn't searched, and may leave sooner.", "r²SCAN+rVV10": 2.45, "rev-vdW-DF2": 2.46, "optB88-vdW": 2.43, "HSE06-D3(BJ)": 2.62}], "agreement": {"margin": 0.05, "all methods": {"on_each_member's_sign": {"agree": 2, "disagree": 0}, "on_each_pair's_order": {"agree": 1, "disagree": 0}}, "rev-vdW-DF2 against r²SCAN+rVV10": {"on_each_member's_sign": {"agree": 2, "disagree": 0}, "on_each_pair's_order": {"agree": 1, "disagree": 0}, "mean_difference": -0.015, "mean_absolute_difference_as_percent_of_the_mean_size": 0.9, "mean_absolute_difference_in_changes_between_members_as_percent_of_their_mean_size": 5.3}, "optB88-vdW against r²SCAN+rVV10": {"on_each_member's_sign": {"agree": 2, "disagree": 0}, "on_each_pair's_order": {"agree": 1, "disagree": 0}, "mean_difference": 0.0, "mean_absolute_difference_as_percent_of_the_mean_size": 0.7, "mean_absolute_difference_in_changes_between_members_as_percent_of_their_mean_size": 4.3}, "HSE06-D3(BJ) against r²SCAN+rVV10": {"on_each_member's_sign": {"agree": 2, "disagree": 0}, "on_each_pair's_order": {"agree": 1, "disagree": 0}, "mean_difference": 0.065, "mean_absolute_difference_as_percent_of_the_mean_size": 3.6, "mean_absolute_difference_in_changes_between_members_as_percent_of_their_mean_size": 22.3}}}]}